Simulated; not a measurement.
{"formula": "BaMn2P2", "space_group": "I4/mmm", "property": "the elastic constants, and the bulk, shear and Young's moduli", "method": {"name": "small strains, starting from the crystal as relaxed in vdW-DF3-opt2", "program": "VASP 6.6.1", "run_in": "vdW-DF3-opt2", "as_run": ["VASP strained the relaxed crystal, in vdW-DF3-opt2."], "in_general": "The cell is strained slightly along each independent direction, its atoms are relaxed, and the elastic constants are read from the stresses, in the ground state's own method and magnetic order. The moduli are Hill's means for a dense polycrystal at 0 K. They say how a perfect crystal gives at first, and nothing of when it yields or breaks. Our DFT code, VASP or ABINIT gives the forces and stresses, and our own scripts fit the constants to them. Outside our DFT code they also relax the atoms, and they correct VASP's stress for its cutoff."}, "notes": ["VASP strained the relaxed crystal, in vdW-DF3-opt2."], "structure": {"cell": {"a": 3.769, "c": 12.727}, "sites": [["Ba", "2a", 0, 0, 0], ["Mn", "4d", 0, 0.5, 0.25], ["P", "4e", 0, 0, 0.3488]], "relaxed_in": "vdW-DF3-opt2", "starting_structure": "a measured one from the Crystallography Open Database"}, "values": {"bulk_modulus_in_GPa": 93, "shear_modulus_in_GPa": 50, "Young's_modulus_in_GPa": 128}, "notes_on_the_results": {"notes": ["Elastic constants in GPa (atoms relaxed under strains of about 2%, x along a and y in the plane of a and b): C₁₁ = 151, C₁₂ = 74.4, C₁₃ = 67.3, C₃₃ = 122, C₄₄ = 55.2, C₆₆ = 83.4.", "A polycrystal, by Hill's mean: bulk modulus 92.8 GPa, shear modulus 50.4 GPa, Young's modulus 128 GPa, Poisson's ratio 0.27."]}, "run_times": {"this_calculation": ["The learned potential PET-OMat, finite-difference Hessian to precondition DFT's relaxation, 5 runs (5 atoms): 11 to 14 s each on 4 vCPUs (AMD EPYC), summing to 64 s.", "VASP, vdW-DF3-opt2 relaxation in a fixed cell for the elastic constants, 5 runs (5 atoms, 18×18×18 k-mesh, spin-polarised): from 17 min (3 steps) to 2.5 h (4 steps) on 16 vCPUs (AMD EPYC), summing to 7.3 h.", "Together these used 116 vCPU-hours."]}}